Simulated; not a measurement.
{"formula": "Nb2CSb2", "space_group": "R-3m", "property": "band gap", "method": {"name": "HSE06, without phonons or spin–orbit coupling, but for the values that name the coupling", "program": "dft", "known_error": "In our tests HSE06 closed several narrow gaps, of up to 0.3 eV, and an optical one of 0.75 eV. A zero can also be false where the real crystal has a lower symmetry."}, "structure": {"cell": {"a": 3.248, "c": 32.542}, "sites": [["Nb", "6c", 0, 0, 0.3687], ["C", "3a", 0, 0, 0], ["Sb", "6c", 0, 0, 0.2265]], "relaxed_in": "r²SCAN+rVV10", "starting_structure": "a calculated one, made by putting other elements into a structure from the Materials Project or the Crystallography Open Database and relaxing it with the learned potential PET-OMat"}, "values": {"band_gap_eV": 0.0, "band_gap_with_spin_orbit_eV": 0.0}, "ground_state": {"method": "r²SCAN+rVV10", "program": "dft", "energy_above_hull_meV_per_atom": 85, "band_gap_eV": 0.0, "band_gap_with_spin_orbit_eV": 0.0, "magnetic_order": "none"}, "notes_on_the_results": {"notes": ["When HSE06 is made self-consistent with spin–orbit coupling, there is still no gap."]}, "run_times": {"this_property": ["HSE06 single point with band energies (5 atoms, 169 k-points, bands at 7 k-points): 18 s on 16 vCPUs (AMD EPYC).", "r²SCAN+SOC single point with band energies (5 atoms, 289 k-points, with a search for the band edges over many further k-points): 8 s on 16 vCPUs (AMD EPYC).", "HSE06+SOC single point with band energies (5 atoms, 169 k-points, bands at 4 k-points): 94 s on 16 vCPUs (AMD EPYC).", "r²SCAN single point, 2 runs (5 atoms): 5 s (98 k-points) and 10 s (1,024 k-points) on 4 vCPUs (AMD EPYC).", "r²SCAN single point with band energies (5 atoms, 432 k-points, bands at 208 k-points): 11 s on 4 vCPUs (AMD EPYC).", "Together these used 34 vCPU-minutes."]}}